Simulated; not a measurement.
{"formula": "Mg5Cu", "space_group": "C2/m", "property": "electric field gradients and quadrupole couplings", "method": {"name": "r²SCAN", "program": "dft", "known_error": "In our tests on 74 crystals, 83 quadrupole couplings of various elements lay typically 10% from the measured ones, and within 25% four times in five, though small ones can be far off."}, "notes": ["The gradients are for atoms at rest. Vzz is the tensor's principal value of largest size. A coupling is the size of eQVzz/h, for the isotope's tabulated quadrupole moment Q (Stone, IAEA, INDC(NDS)-0833, 2021). A site's number counts its element's sites in the structure's order."], "caution": "Some of these results are doubtful; see the notes after them.", "structure": {"cell": {"a": 10.769, "b": 3.238, "c": 7.354, "beta": 110.71}, "sites": [["Mg", "2a", 0, 0, 0], ["Mg", "4i", 0.3324, 0, 0.2001], ["Mg", "4i", 0.3586, 0, 0.641], ["Cu", "2c", 0, 0, 0.5]], "relaxed_in": "r²SCAN", "starting_structure": "a calculated one from the Alexandria database"}, "values": {"sites": {"Mg1": {"Vzz_1e21_V_per_m2": -0.34, "asymmetry": 0.77, "isotope": "25Mg", "quadrupole_coupling_size_MHz": 1.66, "highest_NQR_line_MHz": 0.455}, "Mg2": {"Vzz_1e21_V_per_m2": -0.32, "asymmetry": 1.0, "isotope": "25Mg", "quadrupole_coupling_size_MHz": 1.55, "highest_NQR_line_MHz": 0.411}, "Mg3": {"Vzz_1e21_V_per_m2": 0.55, "asymmetry": 0.49, "isotope": "25Mg", "quadrupole_coupling_size_MHz": 2.64, "highest_NQR_line_MHz": 0.758}, "Cu": {"Vzz_1e21_V_per_m2": 0.6, "asymmetry": 0.56, "Vzz_axis": "at 41° to its shortest bond (to Mg)", "isotope": "63Cu", "quadrupole_coupling_size_MHz": 3.17, "highest_NQR_line_MHz": 1.67}}}, "ground_state": {"method": "r²SCAN", "program": "dft", "energy_above_hull_meV_per_atom": 52, "magnetic_order": "none"}, "notes_on_the_results": {"notes": ["At Cu, a coarser mesh of k-points changes the gradient by 13%.", "By Löwdin's projections, Cu's d orbitals hold 9.87 electrons, and dxy + dx²−y² − (dxz + dyz)/2 − dz² is 0.00, with z along the axis of Vzz. These counts move charge from anions to cations, so they compare only between sites with like neighbours, and to about 0.03 electron. A positive imbalance makes Vzz more positive, but uneven p orbitals, which aren't counted, often outweigh it.", "At Mg1, Mg2 and Mg3, a coarser mesh of k-points may change the gradient by up to a quarter, or by 0.04 × 10²¹ V/m² where it is small.", "Where the asymmetry is near 1, Vzz's sign and axis say little.", "The remaining notes are on the crystal's structure and ground state.", "Another structure of this formula, one from Alexandria in space group P4/mmm, lies 13 meV per atom below the crystal."]}, "run_times": {"this_property": ["r²SCAN single point with electric field gradients, 2 runs (6 atoms): 12 s (1,617 k-points) and 20 s (3,520 k-points) on 16 vCPUs (Intel Xeon).", "r²SCAN single point (6 atoms, 800 k-points): 39 s on 4 vCPUs (Intel Xeon).", "Together these used 11 vCPU-minutes."]}}